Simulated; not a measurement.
{"formula": "Ag3Au2Zn9", "space_group": "C2/m", "property": "relaxed structure and formation energy", "method": {"name": "r²SCAN", "program": "dft", "known_error": "On alloys and other crystals with few anions or none in our tests, it missed measured formation enthalpies by 0.05 eV per atom and volumes by 1.5% on average. Its competing phases and elements may have used any of our builds. Put on one zero, their energies agreed within 0.13 meV per atom in nine of ten, but about one magnetic run in fifty ended in another state."}, "notes": ["A learned potential took the relaxation's first steps, and DFT finished it. No distortion of lower symmetry was looked for, except any that an order of spins or orbitals brings, so the crystal may be unstable against one.", "The values with spin–orbit coupling rest on a further run, with no atom moved. All the others leave it out.", "The hull is built from a list of measured and predicted phases of these elements, in the same method. Most of those were relaxed by a learned potential and then loosely by DFT, which in a few left the potential's cell as it was.", "In our tests the cohesive energies of 22 transition metals missed by 0.4 eV per atom on average, and a compound carries its elements' errors in proportion.", "The states at the Fermi level are averaged over about 0.1 eV.", "A label such as Ag1 counts that element's sites, in the structure's order.", "The formation energy is relative to fcc Ag, fcc Au and hcp Zn.", "Our list of phases has no other structure of this formula, so none was compared."], "values": {"formation_energy_eV_per_atom": -0.058, "energy_above_hull_meV_per_atom": 66, "cohesive_energy_eV_per_atom": 2.11, "band_gap_eV": 0.0, "states_at_fermi_level_per_eV_per_atom": 0.23, "unenhanced_sommerfeld_coefficient_mJ_per_K2_per_mol_of_atoms": 0.53, "density_g_per_cm3": 9.78, "volume_Å3_per_atom": 15.83, "magnetic_order": "none", "formation_energy_with_spin_orbit_eV_per_atom": -0.064, "band_gap_with_spin_orbit_eV": 0.0, "states_at_fermi_level_with_spin_orbit_per_eV_per_atom": 0.23, "dimensions_of_bonding": 3, "is_polar": false, "nearest_neighbours_Å": {"Zn–Zn": 2.5, "Au–Zn": 2.65, "Ag–Zn": 2.68, "Ag–Ag": 2.7}, "neighbours": {"Ag1": "2 Ag at 2.70 Å and 12 Zn (4 at 2.86 and 8 at 2.98 Å)", "Ag2": "9 Zn at 2.68 to 2.95 Å, 1 Ag at 2.70 Å and 2 Au at 2.96 Å", "Au": "8 Zn at 2.65 to 2.76 Å, 2 Ag at 2.96 Å and 1 Au at 3.01 Å", "Zn1": "4 Au at 2.66 Å, 2 Ag at 2.68 Å and 4 Zn at 2.71 Å", "Zn2": "6 Zn at 2.57 to 2.77 Å, 2 Au at 2.69 and 2.76 Å and 3 Ag (1 at 2.81, 1 at 2.95 and 1 at 2.98 Å)", "Zn3": "5 Zn at 2.50 to 2.92 Å, 1 Au at 2.65 Å and 4 Ag (2 at 2.82, 1 at 2.86 and 1 at 2.98 Å)"}, "lowest_mixture_of_other_formulas": [{"formula": "AuZn3", "space_group": "Pm-3n", "share_of_atoms": 0.571, "formation_energy_eV_per_atom": -0.18, "structure_is_from": "the Materials Project"}, {"formula": "Ag6Zn7", "space_group": "R-3m", "share_of_atoms": 0.348, "formation_energy_eV_per_atom": -0.052, "structure_is_from": "Alexandria"}, {"formula": "Ag2Zn", "space_group": "P-62m", "share_of_atoms": 0.08, "formation_energy_eV_per_atom": -0.038, "structure_is_from": "Alexandria"}], "energy_above_that_mixture_meV_per_atom": 66}, "structure": {"cell": {"a": 10.48, "b": 9.941, "c": 4.399, "beta": 104.71}, "sites": [["Ag", "2a", 0, 0, 0], ["Ag", "4i", 0.2666, 0, 0.1451], ["Au", "4h", 0, 0.3488, 0.5], ["Zn", "2b", 0, 0.5, 0], ["Zn", "8j", 0.1365, 0.2653, 0.0726], ["Zn", "8j", 0.1437, 0.1257, 0.5696]], "relaxed_in": "r²SCAN", "before_relaxation": {"source": "a calculated one from the Alexandria database", "space_group": "C2/m", "cell": {"a": 10.666, "b": 10.008, "c": 4.482, "beta": 104.83}, "sites": [["Ag", "2a", 0, 0, 0], ["Ag", "4i", 0.2669, 0, 0.1472], ["Au", "4h", 0, 0.3496, 0.5], ["Zn", "2b", 0, 0.5, 0], ["Zn", "8j", 0.1357, 0.2637, 0.0713], ["Zn", "8j", 0.1461, 0.1268, 0.5702]]}}, "notes_on_the_results": {"notes": ["No lower state came from starting with parallel spins."]}, "run_times": {"relaxation_and_ground_state": ["The learned potential PET-MAD, first guess at the structure, which DFT may not use (14 atoms): 17 s on 4 vCPUs (Intel Xeon).", "r²SCAN single point, 2 runs (14 atoms): 11 s (144 k-points, light settings) and 15 s (40 k-points, spin-polarised) on 4 vCPUs (Intel Xeon).", "r²SCAN single point, 3 runs (14 atoms): from 8 s to 15 s (both of those: 144 k-points, spin-polarised, light settings) on 16 vCPUs, summing to 34 s.", "r²SCAN relaxation, 2 runs (14 atoms): 10 s (168 k-points, 6 steps) and 18 s (432 k-points, 5 steps) on 16 vCPUs (AMD EPYC).", "r²SCAN single point with band energies (14 atoms, 216 k-points, bands at 303 k-points): 31 s on 16 vCPUs (Intel Xeon).", "r²SCAN single point with density of states (14 atoms, 90 k-points, 720-point k-mesh for the density of states): 24 s on 16 vCPUs (Intel Xeon).", "r²SCAN+SOC single point with density of states (14 atoms, 90 k-points, 720-point k-mesh for the density of states): 90 s on 16 vCPUs (Intel Xeon).", "Together these used 58 vCPU-minutes."]}}